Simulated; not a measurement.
{"formula": "Zn0.125Mg0.875Al2O4", "space_group": "Fd-3m", "property": "random alloy", "of": {"alloy": "Zn1-xMgxAl2O4", "x": 0.875}, "method": {"name": "r²SCAN on a special quasirandom cell of 112 atoms, at 0 K and without the entropy of mixing; the gap is HSE06's without spin–orbit coupling, self-consistent on one k-point, plus what a dense mesh adds in the end members, and with degenerate band edges averaged", "program": "The DFT code, and icet 4.0 for the arrangement"}, "notes": ["In our tests two codes' mixing energies differed by up to 1.3 meV per atom, which here would be 0.08 eV in the interaction parameter.", "The cell holds only 2 Zn atoms, so it is a rough stand-in for a random alloy, above all for the bowing.", "The distances are means over each shared site's 4 nearest atoms.", "The formation energy is relative to hcp Mg, hcp Zn, fcc Al and O₂ molecules.", "Our list of phases has no other structure of this formula, so none was compared."], "caution": "Some of these results are doubtful; see the notes after them.", "structure": {"origin_choice": 2, "cell": {"a": 8.084}, "sites": [[{"Zn": 0.125, "Mg": 0.875}, "8a", 0.125, 0.125, 0.125], ["Al", "16d", 0.5, 0.5, 0.5], ["O", "32e", 0.2637, 0.2637, 0.2637]], "relaxed_in": "r²SCAN", "starting_structure": "one between the relaxed ZnAl2O4 and MgAl2O4, both begun in the structure of ZnAl2O4, which is a measured one from the Crystallography Open Database"}, "values": {"band_gap_eV": 6.94, "band_gap_with_spin_orbit_eV": 6.93, "gap_type": null, "valence_top_at": "Γ", "conduction_bottom_at": "Γ", "bowing_at_this_x_eV": 0.94, "end_members_gaps_in_this_structure_eV": {"ZnAl2O4": 5.99, "MgAl2O4": 7.18}, "mixing_energy_meV_per_atom": -0.4, "interaction_parameter_eV_per_shared_site": -0.023, "formation_energy_eV_per_atom": -3.21, "density_g_per_cm3": 3.71, "volume_Å3_per_atom": 9.43, "volume_above_vegards_law_percent": 0.0, "mean_nearest_neighbour_distances_Å": {"Zn–O": 1.95, "Mg–O": 1.94}}, "ground_state": {"method": "r²SCAN", "program": "dft", "energy_above_hull_meV_per_atom": 0}, "notes_on_the_results": {"notes": ["The direct and indirect gaps are too close to tell which is the smaller.", "The structure is the supercell's average, in ZnAl2O4's symmetry, and the atoms lie up to 0.01 Å from its sites. A learned potential took the relaxation's first steps, and DFT finished it."], "on_the_method": {"known_error": "In our tests on 19 crystals other than halides to which it gave over 6 eV, HSE06 missed the measured gap, mostly an edge of absorption, by 0.65 eV on average, and was usually too narrow."}}, "run_times": {"this_property": ["r²SCAN single point, 6 runs (14 atoms): from 4 s (4×4×4 k-mesh, spin-polarised) to 17 s (4×4×4 k-mesh) on 4 vCPUs, summing to 48 s.", "r²SCAN relaxation, 2 runs (14 atoms, 4×4×4 k-mesh, 5 steps): 6 to 11 s each on 4 vCPUs.", "r²SCAN relaxation (112 atoms, 2×2×2 k-mesh, 4 steps): 44 s on 16 vCPUs (AMD EPYC).", "r²SCAN single point with band energies, 6 runs (14 atoms): from 4 s (4×4×4 k-mesh, bands at 32 k-points) to 15 s (2×2×2 k-mesh, bands at 2 k-points) on 4 vCPUs, summing to 44 s.", "r²SCAN single point with band energies (112 atoms, 1 k-point, bands at 13 k-points): 37 s on 16 vCPUs (AMD EPYC).", "The learned potential PET-MAD, first guess at the structure, which DFT may not use (14 atoms): 21 s on 4 vCPUs (AMD EPYC).", "The learned potential PET-MAD, relaxations of the shaken end members, with the choice of their supercell (112 atoms): 92 s on 4 vCPUs (AMD EPYC).", "HSE06 single point with band energies, 4 runs (14 atoms, bands at 2 k-points): from 10 s to 19 s (both of those: 4×4×4 k-mesh) on 16 vCPUs (AMD EPYC), summing to 55 s.", "icet and the learned potential PET-MAD, search for a special quasirandom structure, and its relaxation to start DFT from (112 atoms): 25 s on 4 vCPUs (Intel Xeon).", "r²SCAN+SOC single point with band energies, 2 runs (14 atoms, 2×2×2 k-mesh, bands at 2 k-points): 8 to 29 s each on 4 vCPUs (AMD EPYC).", "HSE06 single point with unfolded bands (112 atoms, 1 k-point, bands at 2 k-points): 7.0 min on 16 vCPUs (AMD EPYC).", "Together these used 2.8 vCPU-hours.", "Its runs, timed or not, include those on its pure end members."]}}